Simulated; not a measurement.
{"formula": "C8H8O", "space_group": "P2_1/c", "property": "effective masses", "method": {"name": "r²SCAN+rVV10 without spin–orbit coupling or phonons, as the bare bands' conductivity masses, averaged over each edge's carriers at 300 K", "program": "The DFT code and BoltzTraP2 26.3.1"}, "notes": ["A carrier's mass is the harmonic mean over directions.", "The distance to the next band is the least at one k-point, among the states within 0.1 eV of the edge.", "A density-of-states mass gives the effective density of states at 300 K, and can lie under the conductivity mass where a band isn't parabolic.", "Values are capped at 50 mₑ. A heavier mass is only rough, and the interpolation's noise can make it far too light.", "Coordinates of k are in the reciprocal axes of the conventional cell.", "The remaining notes are on the crystal's structure and ground state.", "In a crystal of molecules, the gap in r²SCAN+rVV10 was typically 35 to 45% narrower than by G₀W₀ in our tests."], "caution": "Some of these results are doubtful; see the notes after them.", "structure": {"cell": {"a": 8.498, "b": 8.535, "c": 9.062, "beta": 110.51}, "sites": [["C", "4e", 0.0465, 0.1792, 0.1262], ["C", "4e", 0.113, 0.0517, 0.2255], ["C", "4e", 0.1375, 0.7013, 0.4547], ["C", "4e", 0.1556, 0.2087, 0.6027], ["C", "4e", 0.2562, 0.5897, 0.4198], ["C", "4e", 0.2857, 0.0366, 0.2992], ["C", "4e", 0.3276, 0.224, 0.677], ["C", "4e", 0.3934, 0.1485, 0.2753], ["H", "4e", 0.0301, 0.5355, 0.7457], ["H", "4e", 0.1036, 0.1092, 0.5271], ["H", "4e", 0.2301, 0.0315, 0.9428], ["H", "4e", 0.2402, 0.5972, 0.2948], ["H", "4e", 0.3354, 0.5623, 0.8767], ["H", "4e", 0.385, 0.6191, 0.4917], ["H", "4e", 0.4111, 0.1361, 0.6589], ["H", "4e", 0.4715, 0.6384, 0.1667], ["O", "4e", 0.1897, 0.6878, 0.0445]], "relaxed_in": "r²SCAN+rVV10", "starting_structure": "a measured one from the Crystallography Open Database"}, "values": {"electron_mass_mₑ": 2.8, "electron_masses_by_direction_mₑ": {"at 13° from a": 2.4, "along b": 2.4, "at 13° from the normal to the ab plane": 3.9}, "electron_density_of_states_mass_mₑ": 2.6, "effective_density_of_conduction_states_at_300_K_per_cm3": 1.1e+20, "conduction_bottom_at": "Γ", "distance_to_the_next_conduction_band_eV": 0.1, "hole_mass_mₑ": "over 50", "hole_masses_by_direction_mₑ": {"at 10° from the normal to the bc plane": 29, "along b": "over 50", "at 10° from c": "over 50"}, "hole_density_of_states_mass_mₑ": 24, "effective_density_of_valence_states_at_300_K_per_cm3": 2.9e+21, "valence_top_at": "near k = (0.24, 0, −0.35)", "distance_to_the_next_valence_band_eV": 0.0}, "ground_state": {"method": "r²SCAN+rVV10", "program": "dft", "energy_above_hull_meV_per_atom": 159, "magnetic_order": "none"}, "notes_on_the_results": {"notes": ["The valence band comes within 0.02 eV of its top at Γ too.", "Holes, whose edge lies at a point near k = (0.24, 0, −0.35): 29.2 mₑ at 10° from the normal to the bc plane, 52 along b and 150 at 10° from c, with a harmonic mean of 50. Their band comes within 0.02 eV of that edge at Γ, where the gap counts as direct. Their density-of-states mass, with all bands and valleys, is 23.6 mₑ. At the edge's own wavevector, the next band lies 0.05 eV lower. Among the states within 0.1 eV of the edge, that vertical distance falls to zero.", "The remaining notes are on the crystal's structure and ground state.", "Its volume ends 6% smaller than in the measured structure from which it began. The calculation leaves out thermal and zero-point expansion."], "on_the_method": {"known_error": "We have no test on crystals of molecules or on bands as narrow as its holes', whose masses depend strongly on the functional, and whose real carriers often hop as small polarons."}}, "run_times": {"this_property": ["r²SCAN+rVV10 single point with band energies, 6 runs (68 atoms, 16 k-points): from 5 s (bands at 1 k-point) to 32 s (bands at 320 k-points) on 16 vCPUs (AMD EPYC), summing to 2.2 min.", "BoltzTraP2, band interpolation and Boltzmann transport (68 atoms, 12 bands, 315 irreducible k-points): 6 s on 4 vCPUs (AMD EPYC).", "Together these used 36 vCPU-minutes."]}}